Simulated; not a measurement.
{"formula": "MnSc2TeO8", "space_group": "Cmmm", "property": "lattice thermal conductivity", "of": {"temperature_K": 300}, "method": {"name": "the phonons' Boltzmann equation with three-phonon, four-phonon and isotope scattering but none by spins, and wave-like tunnelling between branches, on forces from r²SCAN+U", "program": "The DFT code, phono3py 4.13 and FourPhonon 1.3, with our own scripts for the force constants", "known_error": "In our test of r²SCAN near 300 K on 44 crystals that are bonded in three dimensions, it lay typically 13% above single crystals' measured values and 50% above polycrystals', and one in ten was off by a factor of 2. None of those was a metal or a magnet, or held hydrogen."}, "notes": ["The conductivity is a mean over directions, for the perfect lattice as it is at 0 K, whether or not that survives to this temperature.", "The force constants were fitted to the forces in 58 randomly displaced supercells, with Born charges found by perturbation theory with PBEsol+U, on the crystal as relaxed in that, with a U of 3.9 eV on Mn.", "The strongest bonds set the cubic forces' share, which says little of a loosely held atom.", "The carriers' medians are weighted by the heat that each mode carries, and that of the free path needn't be the product of the other two. These medians follow whichever modes still carry the heat, so more scattering can raise them.", "Branches are counted from the lowest at each wavevector.", "The phonons' mesh has 686 wavevectors, and a listed mode's share of the heat is that of all its equivalent wavevectors together. The modes nearest Γ also stand for the longer waves that the mesh misses, so their shares, and those of the lowest frequencies, depend on the mesh.", "Tunnelling between branches is in the conductivity, and is left out of the shares of the heat and of the medians.", "The crystal is taken as perfectly ordered, and any mixing of its elements on one kind of site, as in a solid solution, would usually lower the conductivity, and greatly if their masses differ widely.", "An element's sites are numbered in the order in which the structure lists them.", "The heat capacity and the diffusivity too are the vibrations' alone.", "Wavevectors q are in the reciprocal axes of the conventional cell.", "The values leave out spin–orbit coupling.", "The remaining notes are on the crystal's structure and ground state.", "In our tests on oxides, the gap in r²SCAN with a U missed measured ones by 0.5 eV on average, and was about as often too wide as too narrow.", "r²SCAN+U can choose the wrong magnetic order, or give one to a crystal that really has none."], "values": {"conductivity_W_per_m_K": 21, "conductivity_by_axis_W_per_m_K": {"a": 22, "b": 15, "c": 28}, "isotopically_pure_conductivity_W_per_m_K": 22, "conductivity_in_100_nm_grains_W_per_m_K": 12, "conductivity_by_axis_within_one_100_nm_grain_W_per_m_K": {"a": 12, "b": 8.6, "c": 17}, "frequency_below_which_heat_is_carried_in_100_nm_grains_cm-1": {"50%": 130, "90%": 344}, "percent_of_heat_by_the_lowest_three_branches_in_100_nm_grains": 59, "lattice_thermal_diffusivity_mm2_per_s": 8.0, "isochoric_heat_capacity_MJ_per_m3_K": 2.69, "heat_carriers": {"median_free_path_nm": 58, "median_speed_km_per_s": 3.9, "median_lifetime_ps": 14, "percent_of_heat_capacity_that_carries_half_the_heat": 1.3}, "frequency_below_which_heat_is_carried_cm-1": {"50%": 99, "90%": 265}, "percent_of_heat_by_frequency_cm-1": {"0 to 50": 18, "50 to 100": 34, "100 to 150": 23, "150 to 200": 7, "200 to 250": 6, "250 to 300": 4, "300 to 350": 2, "350 to 400": 2, "over 400": 3}, "percent_of_heat_by_branch": {"1": 31, "2": 25, "3": 18, "4": 3, "5": 3, "6": 2, "7 to 36": 18}, "modes_that_carry_the_most_heat": [{"branch": 3, "at": "q = (0, 0, 1/7)", "equivalent_wavevectors": 2, "frequency_cm-1": 71, "speed_km_per_s": 8.9, "lifetime_ps": 39, "percent_of_heat": 2.6}, {"branch": 3, "at": "q = (1/7, 1/7, 1/7)", "equivalent_wavevectors": 8, "frequency_cm-1": 104, "speed_km_per_s": 8.2, "lifetime_ps": 15, "percent_of_heat": 2.4}, {"branch": 1, "at": "q = (0, 1/7, 0)", "equivalent_wavevectors": 2, "frequency_cm-1": 19, "speed_km_per_s": 2.7, "lifetime_ps": 450, "percent_of_heat": 2.4}, {"branch": 3, "at": "q = (1/7, 1/7, 0)", "equivalent_wavevectors": 4, "frequency_cm-1": 75, "speed_km_per_s": 8.7, "lifetime_ps": 24, "percent_of_heat": 2.3}, {"branch": 2, "at": "q = (0, 1/7, 0)", "equivalent_wavevectors": 2, "frequency_cm-1": 27, "speed_km_per_s": 3.8, "lifetime_ps": 210, "percent_of_heat": 2.1}, {"branch": 1, "at": "q = (1/7, 0, 0)", "equivalent_wavevectors": 2, "frequency_cm-1": 20, "speed_km_per_s": 2.8, "lifetime_ps": 330, "percent_of_heat": 2.0}, {"branch": 1, "at": "q = (0, 1/7, 1/7)", "equivalent_wavevectors": 4, "frequency_cm-1": 46, "speed_km_per_s": 5.0, "lifetime_ps": 61, "percent_of_heat": 2.0}, {"branch": 2, "at": "q = (1/7, 0, 0)", "equivalent_wavevectors": 2, "frequency_cm-1": 40, "speed_km_per_s": 5.3, "lifetime_ps": 87, "percent_of_heat": 1.9}], "heat_capacity_weighted_anharmonic_linewidth_percent_of_frequency": 1.0, "cubic_forces_at_classical_thermal_displacements_percent_of_harmonic": 13, "four_phonon_percent_of_heat_carrying_phonons_scattering": 4, "tunnelling_percent_of_conductivity": 2}, "structure": {"cell": {"a": 6.496, "b": 6.805, "c": 6.109}, "sites": [["Mn", "2a", 0, 0, 0], ["Sc", "4l", 0, 0.5, 0.2407], ["Te", "2d", 0, 0, 0.5], ["O", "4g", 0.2872, 0, 0], ["O", "4h", 0.2918, 0, 0.5], ["O", "8n", 0, 0.1818, 0.2528]], "relaxed_in": "r²SCAN+U (U = 1.7 eV on Mn)", "starting_structure": "a calculated one from the Alexandria database"}, "ground_state": {"method": "r²SCAN+U", "program": "dft", "energy_above_hull_meV_per_atom": 66, "magnetic_order": "antiferromagnetic"}, "notes_on_the_results": {"notes": ["The forces are those of the antiferromagnetic state that was calculated, at 0 K. Its spins then have less symmetry than the crystal, so the fit averages the force constants over their domains, and misses the harmonic forces by 1.0%. Heat that the spins carry is left out, and so is their scattering of phonons. That scattering would lower the lattice's part, above all where the spins are disordered. In our test at 300 K, MnF₂, MnO and MnTe, and NiO and Fe₂O₃ with a U, came out at 0.7 to 1.4 times their measured conductivities, but Cr₂O₃ at 3.4 times.", "The conductivity would be 4% higher without four-phonon scattering, and 1% higher in the relaxation-time approximation.", "Our own correction for the longest sound waves, which phono3py's mesh samples poorly, gives 13% of the conductivity.", "The grains' walls are taken to scatter every phonon. The conductivity in grains includes 0.45 W/(m K) of tunnelling, which was calculated again with the walls' scattering added to the modes' widths. The values by axis within one grain include tunnelling.", "By the fitted force constants, the lowest optical mode at Γ is 118 cm⁻¹, with 100% of its kinetic energy on O (44% on O3 and 36% on O2); and the lowest mode of the waves that double the cell, at q = (0, 0, 1/2), is 87 cm⁻¹, moving the atoms mostly along b, with 51% of its kinetic energy on Te, 31% on Sc and 17% on O (11% on O3). A mode can be low because its atoms are heavy, so these shares needn't show which atom is held most loosely.", "A separate calculation of its harmonic spectrum, by frozen waves, found no imaginary mode at its own wavevectors."]}, "run_times": {"this_property": ["Drawing of randomly displaced supercells: 2 s on 4 vCPUs (AMD EPYC).", "r²SCAN+U single point, 62 runs (spin-polarised): from 29 s (72 atoms, 12 k-points) to 1.9 min (120 atoms, 12 k-points) on 16 vCPUs (AMD EPYC), summing to 55 min.", "PBEsol+U single point (24 atoms, 36 k-points, spin-polarised): 19 s on 4 vCPUs (AMD EPYC).", "PBEsol+U single point, 2 runs (24 atoms, spin-polarised): 17 s (144 k-points) and 23 s (192 k-points) on 16 vCPUs (AMD EPYC).", "PBEsol+U relaxation (24 atoms, 72 k-points, spin-polarised, 6 steps): 20 s on 16 vCPUs (AMD EPYC).", "PBEsol+U single point with band energies, 3 runs (24 atoms, 144 k-points, spin-polarised): from 21 s (bands at 36 k-points) to 38 s (bands at 161 k-points) on 16 vCPUs (AMD EPYC), summing to 81 s.", "PBEsol+U DFPT permittivity and Born charges with their ground state (24 atoms, 105 k-points, further k-points of its own for the field's response, spin-polarised): 2.2 min on 16 vCPUs (AMD EPYC).", "phono3py and FourPhonon, phonon Boltzmann transport with three-phonon scattering and randomly sampled four-phonon processes, after a fit of force constants to given forces (12 atoms, 686 three-phonon q-points): 3.2 min on 16 vCPUs (AMD EPYC).", "Together these used 17 vCPU-hours."]}}